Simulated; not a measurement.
{"formula": "Ga2Al", "space_group": "P4/mmm", "property": "plasma frequency and Fermi velocity", "method": {"name": "r²SCAN", "program": "The DFT code and BoltzTraP2 26.3.1", "known_error": "In our tests on 28 metals, its plasma frequencies missed the measured ones by 13% in the median and were mostly too high, most of all in the magnets Fe and FeSn, at 1.7 and 2.6 times the measured."}, "notes": ["BoltzTraP2 interpolated the bands from 2176 irreducible k-points. The sums over the Fermi surface are at 300 K, without spin–orbit coupling. The plasma frequency is Drude's, unscreened. All electrons are taken to have one mean free path λ, which isn't calculated. Correlations that make electrons heavier are left out."], "values": {"plasma_frequency_eV": 10.4, "rms_fermi_velocity_1e5_m_per_s": 13.5, "resistivity_times_mean_free_path_1e-16_ohm_m2": 6.56, "lowest_plasma_frequency_eV": 9.82, "highest_plasma_frequency_eV": 10.68, "resistivity_times_mean_free_path_along_best_axis_1e-16_ohm_m2": 6.31, "resistivity_times_mean_free_path_along_worst_axis_1e-16_ohm_m2": 7.13}, "structure": {"cell": {"a": 2.943, "c": 6.162}, "sites": [["Ga", "2g", 0, 0, 0.2945], ["Al", "1c", 0.5, 0.5, 0]], "relaxed_in": "r²SCAN", "starting_structure": "a calculated one, made by putting other elements into a structure from the Materials Project or the Crystallography Open Database and relaxing it with the learned potential PET-OMat"}, "ground_state": {"method": "r²SCAN", "program": "dft", "energy_above_hull_meV_per_atom": 71, "magnetic_order": "none"}, "notes_on_the_results": {"notes": ["The plasma frequency is 10.68 eV in the ab plane and 9.82 along c, with a root mean square of 10.40. On their own k-mesh, these sums have 0.40 states per eV and atom at the Fermi level.", "The resistivity times λ is 6.31 × 10⁻¹⁶ Ω m² in the ab plane and 7.13 along c, with a harmonic mean of 6.56."]}, "run_times": {"this_property": ["r²SCAN single point with band energies, 6 runs (3 atoms, 784 k-points): from 6 s (bands at 135 k-points) to 8 s (bands at 846 k-points) on 4 vCPUs (AMD EPYC), summing to 40 s.", "r²SCAN single point with band energies (3 atoms, 784 k-points, bands at 2,176 k-points): 7 s on 16 vCPUs (AMD EPYC).", "BoltzTraP2, band interpolation and Boltzmann transport, 4 runs (3 atoms, 5 bands): from 7 s (135 irreducible k-points) to 41 s (2,176 irreducible k-points) on 4 vCPUs (AMD EPYC), summing to 73 s.", "Together these used 9.4 vCPU-minutes."]}}